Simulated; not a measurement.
{"formula": "Cs2WBr4Cl2", "space_group": "C2/m", "property": "band gap", "method": {"name": "HSE06, without phonons or spin–orbit coupling", "program": "dft", "known_error": "In our one test on a magnet of a 4d or 5d metal HSE06's gap was about 2 eV wider than the measured one, and in 44 magnetic insulators of 3d metals it missed by 0.7 eV on average."}, "notes": ["Whether the gap is direct is judged in the zone of the magnetic cell, which is twice as large as the crystal's primitive cell and folds its bands.", "Spin–orbit coupling, which is left out, may change this gap.", "An atomic sphere holds only a third to three quarters of a 4d or 5d ion's spin.", "The remaining notes are on the crystal's structure and ground state.", "The magnetic orders were compared without spin–orbit coupling, which is strong on W, and can change which is lowest.", "r²SCAN+U+rVV10 can choose the wrong magnetic order, or give one to a crystal that really has none."], "caution": "The crystal's structure or ground state is in some doubt; see the notes after the results.", "structure": {"cell": {"a": 12.683, "b": 7.463, "c": 6.139, "beta": 89.48}, "sites": [["Cs", "4i", 0.3344, 0, 0.2589], ["W", "2a", 0, 0, 0], ["Br", "8j", 0.0853, 0.2446, 0.2342], ["Cl", "4i", 0.1525, 0, 0.7716]], "relaxed_in": "r²SCAN+U+rVV10 (U = 3 eV on W)", "starting_structure": "a calculated one from the Alexandria database"}, "values": {"band_gap_eV": 1.22, "gap_type": "indirect", "least_direct_gap_eV": 1.33, "band_gap_with_spin_orbit_eV": null, "sizes_of_the_largest_moments_within_atomic_spheres_μB": {"W": 1.21}}, "ground_state": {"method": "r²SCAN+U+rVV10", "program": "dft", "energy_above_hull_meV_per_atom": 25, "band_gap_eV": 1.4, "band_gap_with_spin_orbit_eV": 1.42, "magnetic_order": "antiferromagnetic"}, "notes_on_the_results": {"notes": ["HSE06 with spin–orbit coupling isn't set up here for magnets. The change that the coupling makes in r²SCAN+U+rVV10 would leave a gap of 1.23 eV, but what it does to this partly filled shell there needn't hold in HSE06.", "The remaining notes are on the crystal's structure and ground state.", "The gap in r²SCAN+U+rVV10 may be too narrow, but a U on Mo or W can also open a gap in a crystal that is really a metal."]}, "run_times": {"this_property": ["HSE06 single point with band energies, 2 runs (18 atoms, 18 k-points, bands at 6 k-points, spin-polarised): 56 to 63 s each on 32 vCPUs (AMD EPYC).", "PBEsol+U single point, 2 runs (18 atoms, 4 k-points, spin-polarised): 9 to 11 s each on 4 vCPUs.", "PBEsol+U search for the lowest filling of the orbitals (18 atoms, 4 k-points, spin-polarised, light settings): 37 s on 4 vCPUs (AMD EPYC).", "Together these used 67 vCPU-minutes."]}}